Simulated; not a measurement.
{"material": "amorphous Hf oxynitride with 48% N", "nominal_atomic_percent": {"Hf": 38.27, "N": 29.63, "O": 32.1}, "how_its_cells_were_made": "The learned potential PET-MAD-S 1.6 cooled 6 melts of about 102 atoms (starting temperature 4400 to 4500 K) at 97 to 300 K/ps, with its pressure corrected to DFT's, to 45% of their starting temperature, and then to 300 K in a few ps. VASP, in r²SCAN+rVV10 without spin, then relaxed each glass's atoms and volume at 0 K. Springs kept the hot anions from pairing. So fast a quench leaves more disorder than a real glass has, and the composition may really crystallise or unmix.", "cell": "Number 4 of 6. One cell's values scatter about the glass's.", "atoms_in_the_cell": {"Hf": 39, "N": 30, "O": 33}, "structure": {"method": "A learned potential's quench, last relaxed in r²SCAN+rVV10 by our DFT code.", "cubic_cell_side_angstrom": 10.915, "positions_angstrom": {"Hf": [[5.06, 2.66, 8.78], [10.28, 7.22, 2.27], [4.99, 4.63, 0.88], [4.94, 2.6, 4.08], [7.31, 8.79, 3.43], [1.76, 2.06, 4.13], [0.95, 7.37, 9.91], [0.02, 2.1, 1.11], [10.13, 10.2, 3.57], [2.28, 3.21, 6.8], [6.62, 10.85, 6.29], [3.76, 1.5, 0.99], [3.81, 9.45, 8.9], [3.98, 5.4, 4.44], [9.71, 9.46, 7.56], [4.42, 8.62, 0.85], [10.11, 4.43, 7.54], [1.76, 10.44, 6.16], [10.78, 4.7, 4.15], [6.1, 0.0, 10.23], [4.0, 6.09, 9.01], [10.25, 1.5, 6.33], [9.31, 4.71, 0.45], [9.28, 9.92, 0.16], [1.82, 4.02, 9.61], [4.45, 10.37, 3.53], [7.28, 1.41, 2.12], [7.06, 5.16, 8.79], [1.59, 9.91, 1.1], [8.57, 2.08, 9.82], [7.06, 7.28, 0.64], [6.94, 8.39, 8.58], [7.47, 4.78, 3.15], [7.23, 3.39, 5.85], [2.03, 8.11, 3.9], [1.28, 1.05, 9.09], [1.81, 4.76, 1.62], [8.73, 6.69, 5.58], [1.4, 6.81, 6.88]], "N": [[0.14, 0.12, 7.54], [2.78, 5.03, 7.71], [0.56, 8.92, 2.69], [3.19, 9.15, 2.41], [5.2, 4.48, 9.7], [8.61, 8.42, 1.45], [4.03, 10.51, 10.62], [5.88, 1.7, 5.68], [1.12, 6.21, 3.18], [3.16, 3.51, 0.66], [1.74, 0.98, 0.37], [0.37, 3.93, 0.18], [5.62, 0.14, 1.88], [0.43, 3.22, 5.62], [3.17, 3.62, 4.78], [8.83, 2.72, 0.97], [7.07, 5.24, 1.14], [10.67, 5.94, 5.97], [9.46, 5.34, 2.57], [3.01, 2.37, 8.7], [0.8, 3.24, 2.75], [8.74, 4.09, 9.41], [3.45, 1.29, 3.18], [8.57, 9.69, 9.15], [0.38, 0.49, 4.71], [0.53, 2.87, 8.22], [5.82, 4.53, 4.61], [6.08, 9.72, 4.74], [6.12, 8.82, 10.45], [5.62, 10.0, 8.04]], "O": [[0.21, 9.22, 10.64], [7.85, 0.49, 0.29], [5.61, 2.99, 2.13], [10.44, 0.1, 1.69], [8.7, 10.9, 6.19], [3.15, 9.64, 4.98], [9.29, 8.37, 4.21], [8.22, 10.79, 3.14], [6.88, 1.44, 8.81], [2.89, 6.81, 5.38], [8.81, 2.73, 7.02], [4.79, 6.66, 0.17], [0.43, 5.65, 8.67], [2.55, 8.44, 10.79], [2.33, 5.85, 10.48], [2.51, 10.56, 8.08], [2.59, 1.35, 6.0], [5.89, 8.04, 2.22], [3.8, 5.46, 2.46], [10.28, 1.1, 10.08], [8.72, 4.59, 4.88], [6.16, 3.8, 7.48], [5.34, 1.93, 10.65], [2.79, 7.69, 8.37], [5.69, 6.78, 8.13], [7.54, 2.67, 3.74], [0.2, 8.1, 8.14], [7.36, 6.75, 4.05], [8.18, 5.47, 7.13], [10.62, 6.58, 0.39], [0.93, 8.57, 5.67], [8.19, 8.2, 6.85], [7.85, 6.82, 9.72]]}}, "density": {"method": "The volume that VASP's r²SCAN+rVV10 gave after the learned potential's quench.", "known_error": "It was 4% from the measured density (root mean square) in 45 oxide glasses and dense films.", "g_per_cm3": 10.1}, "thermal_conductivity": {"method": "Calculated by the harmonic theory of Allen and Feldman, in r²SCAN+rVV10 without spin, by our plane-wave PAW DFT code. That relaxed the cell's atoms again at its volume, to 0.003 eV/Å, and found its force constants by perturbation theory, at 500 eV and Γ. They were interpolated to 4×4×4 wavevectors, with the long-ranged forces of the Born charges. A mode's diffusivity sums its couplings to the others by the heat flux, and we gave that sum's delta function a Gaussian's standard deviation of 1.1 meV, which is four spacings of the lower half of the modes. The modes have Bose–Einstein statistics, and the structure is frozen at every temperature. Anharmonicity, the long free paths of sound waves, any electrons' heat and a film's interfaces are left out.", "known_error": "It usually reads low, and it failed its check on films. For about 55 bulk oxide glasses at room temperature, it gave a median 0.8 of the measured value, and 0.65 to 1.1 for eight in ten. About a quarter of those were measured as diffusivities, which we multiplied by our own heat capacities. For 19 oxide and nitride films the median was 0.8 too, but that range was 0.5 to 1.6, and it predicted the changes between one laboratory's films no better than assuming none. In–Zn and In–Ga–Zn oxides read 0.45 to 0.75, and no oxide of Hf or Zr could be checked. Other temperatures are nearly unchecked, and the cold values can be much lower still, as Si₃N₄'s was at 100 K.", "at_300_k_w_per_m_k": 0.832, "along_x_y_and_z_at_300_k_w_per_m_k": [0.838, 0.857, 0.8], "by_temperature_w_per_m_k": {"100 K": 0.417, "150 K": 0.565, "200 K": 0.682, "250 K": 0.769, "300 K": 0.832, "400 K": 0.912, "500 K": 0.956, "600 K": 0.983}}, "dielectric_response": {"method": "Perturbation theory in r²SCAN+rVV10 by our DFT code, on a shifted 2×2×2 mesh, with the ions' part from the harmonic modes at Γ. One soft mode can dominate that part in a cell.", "known_error": "These weren't themselves checked against measurements. In 356 oxide cells both constants were a median 2% above those of a method in VASP, whose static constant erred by about 25% against measured oxides. That one was 1.6 to 1.8 times too high for five of nine films with much La or Zr, and only 0.4 to 0.6 of the four highest measured constants, those of Nb₂O₅, SrTa₂O₆, LaLuO₃ and a bismuth borate.", "electronic_dielectric_constant": 6.05, "static_dielectric_constant": 34.5, "mean_born_charges_e": {"Hf": 4.92, "N": -3.36, "O": -2.76}}, "notes_on_the_results": {"remarks": ["1 of the 6 melts showed Bragg peaks at first, and ended amorphous only when cooled again, faster."]}, "run_times": ["r²SCAN+rVV10 relaxation, perturbation theory with a field and Allen–Feldman sums in our DFT code (102 atoms): 1,138 s on 16 vCPUs (AMD EPYC)."]}